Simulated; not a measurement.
{"formula": "RbLaCuSe3", "space_group": "Cmcm", "property": "magnetic ground state among collinear orders", "method": {"name": "r²SCAN+rVV10", "program": "dft", "known_error": "On metals with no moment on V to Ni or in an f shell in our tests, it told rightly whether a magnet has a net moment or is an antiferromagnet in 4 of 7, gave moments to 7 of 18 that have no magnetic order, and made weak magnets' moments several times too large. Its competing phases and elements may have used any of our builds. Put on one zero, their energies agreed within 0.13 meV per atom in nine of ten, but about one magnetic run in fifty ended in another state."}, "notes": ["The moments are spins alone, and a site's is that within a sphere whose radius is about 0.4 of its atom's shortest bond.", "A label such as Se1 counts that element's sites, in the structure's order.", "r²SCAN+rVV10 can give a metal moments that are too large, or that the real one lacks, and can choose the wrong order."], "caution": "Some of these results are doubtful; see the notes after them.", "structure": {"cell": {"a": 4.323, "b": 13.974, "c": 11.608}, "sites": [["Rb", "4c", 0, 0.2632, 0.25], ["La", "4a", 0, 0, 0], ["Cu", "4c", 0, 0.5497, 0.25], ["Se", "4c", 0, 0.9581, 0.25], ["Se", "8f", 0, 0.3647, 0.5696]], "relaxed_in": "r²SCAN+rVV10", "starting_structure": "a calculated one from the Alexandria database"}, "values": {"magnetic_order": "antiferromagnetic", "kind_of_order_is_decided_in_this_method": true, "net_moment_μB_per_formula_unit": 0.0, "site_moments_μB": {"Cu": [0.32, -0.32], "Se1": [0.14, -0.14], "Se2": [0.09, -0.09]}, "list_of_orders": [{"order": "the ground state's order (spins opposed in none of the Cu–Cu pairs at 4.32 Å, none at 5.97 Å and all at 7.31 Å)", "energy_meV_per_magnetic_atom": -5.0}, {"order": "spins opposed in none of the Cu–Cu pairs at 4.32 Å, all at 5.97 Å and none at 7.31 Å", "energy_meV_per_magnetic_atom": -2.1}, {"order": "spins opposed in none of the Cu–Cu pairs at 4.32 Å, half at 5.97 Å and all at 7.31 Å", "energy_meV_per_magnetic_atom": -1.0}, {"order": "spins opposed in none of the Cu–Cu pairs at 4.32 Å, half at 5.97 Å and none at 7.31 Å", "energy_meV_per_magnetic_atom": -0.9}, {"order": "parallel spins", "energy_meV_per_magnetic_atom": 0}, {"order": "spins opposed in all of the Cu–Cu pairs at 4.32 Å, all at 5.97 Å and half at 7.31 Å", "energy_meV_per_magnetic_atom": 0.1}]}, "ground_state": {"method": "r²SCAN+rVV10", "program": "dft", "energy_above_hull_meV_per_atom": 102}, "notes_on_the_results": {"notes": ["By their coarse meshes of k-points, the list's energies can be several meV off.", "Spins are parallel out to 5.97 Å, and opposed in all of the Cu–Cu pairs at 7.31 Å and in none at 7.37 Å. The spins form alternating (012) layers, 2.7 Å apart.", "This is the lowest state found from ten collinear starts. The list's distances and energies, per Cu, are from rougher runs with fewer k-points, on the structure relaxed from parallel spins. With the full k-points, and relaxed only where that promised a gain, this state lies 5.9 meV per Cu below parallel spins. Relaxing this order promised next to no gain, so its structure is the one to which the parallel start relaxed. The list leaves out further states, from +2.5 up."]}}